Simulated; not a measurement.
{"formula": "GeV2S4", "space_group": "C2/m", "property": "Bader charges", "method": {"name": "r²SCAN, with Bader's analysis of the density", "program": "our DFT code", "known_error": "In our tests on over 100 crystals, our DFT code's and VASP's mean charges of an element differed by 0.01 e in the median, and by about 0.3 e at most, in perchlorates, where our DFT code's match a calculation with all the electrons."}, "notes": ["A Bader charge is not an oxidation state: in a salt it's usually smaller, and in an alloy it also counts how the atoms share the space.", "Our own script averages the atoms' charges, and gives any maximum of the density on a bond between two like atoms of a non-metal or metalloid to those atoms.", "Electrons between the atoms, as in an electride, count as an atom's unless the density has a maximum there.", "The remaining notes are on the crystal's structure and ground state.", "Without a U, r²SCAN can turn an insulating sulfide or selenide with moments into a metal, as r²SCAN did GaV₄S₈ in our tests, though most such metals had no gap in HSE06 either.", "r²SCAN can give a metal moments that are too large, or that the real one lacks, and can choose the wrong order."], "caution": "The crystal's structure or ground state is in some doubt; see the notes after the results.", "structure": {"cell": {"a": 13.413, "b": 3.454, "c": 5.974, "beta": 112.6}, "sites": [["Ge", "2a", 0, 0, 0], ["V", "4i", 0.263, 0, 0.2967], ["S", "4i", 0.1276, 0, 0.4623], ["S", "4i", 0.3518, 0, 1.0023]], "relaxed_in": "r²SCAN", "starting_structure": "a calculated one from the Alexandria database"}, "values": {"mean_charges_e": {"Ge": 0.99, "V": 1.48, "S": -0.99}, "mean_basin_volumes_Å3": {"Ge": 15.6, "V": 9.7, "S": 23.2}}, "ground_state": {"method": "r²SCAN", "program": "our DFT code", "energy_above_hull_meV_per_atom": 92, "magnetic_order": "antiferromagnetic", "kind_of_order_is_decided_in_this_method": false}, "notes_on_the_results": {"notes": ["The remaining notes are on the crystal's structure and ground state.", "The magnetic order is undecided, since the lowest states are too close to rank with confidence.", "A non-collinear magnetic order, of which none was calculated, is likely to be lower.", "In its magnetic order, a distortion strains the crystal by up to 0.9% and shifts atoms by up to 0.05 Å, which is averaged out in the structure that is given."]}, "run_times": {"this_property": ["Our DFT code, r²SCAN single point with Bader charges (14 atoms, 392 k-points, spin-polarised): 40 s on 16 vCPUs (AMD EPYC)."]}}